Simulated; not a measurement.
{"material": "amorphous La₀.₉P₀.₁O₁.₆ on SiGe", "family": "amorphous insulators on silicon, germanium and other cubic channels", "design": {"channel": "SiGe", "host": "La", "guest": "P", "share": 0.1, "nitrogen": 0}, "what": "one cell of amorphous La₀.₉P₀.₁O₁.₆", "formula": "La32O58P4", "method": "Quenched from the melt with the learned potential PET-MAD, which also gave the vibrations, and relaxed with its cell in r²SCAN (our DFT code). The gap with vibrations is from one snapshot, so its difference from the gap at rest is noisy. A gap is at Γ. It passes over one filled level for every 20 anions, and up to as many empty ones that are spread over fewer than ten atoms. The optical permittivity is from r²SCAN in VASP.", "check_against_measurements": {"summary": "This method failed its check, against internal photoemission from one group on 12 channels and photoemission from seven groups on silicon. Between channels, a change in the insulator's conduction edge over the channel's valence edge was 0.68 eV off (root mean square), where 0.5 was allowed and predicting no change gives 0.70. A change of insulator was 0.69 eV off for electrons, against 0.64, and 0.87 for holes, against 0.92. Without silica, both were about twice as far off as predicting no change. Against internal photoemission, the conduction edges of insulators other than silica lay 0.5 eV too low on silicon, on average, and 0.5 eV too high on germanium. Barriers for holes were 0.7 eV too high on average, and Al₂O₃'s and HfO₂'s on silicon 0.9 to 2.3 eV too high. Nine of the alloy channels weren't compared, SiGe among them. The channel's gap, which the barrier for electrons subtracts, is unchecked, as are the density, the permittivity and the bonds.", "properties": {}}, "caveats": ["By our own rule, a cell is partly crystallised if its cations' strongest Bragg peak is over half a perfect crystal's. Glassy ones have 0.15 to 0.4 of it, and some lie between.", "The hybrid's gaps of these glasses can miss those of real films by about 2 eV either way. Silica's is 9.9 eV against a measured 8.9 (Afanas'ev and Stesmans, 2000)."], "quench_ps": 14.1, "partly_crystallised": false, "density_g_cm3": 5.436, "optical_permittivity_zz": 3.69, "gap_ev": {"r2scan": 3.863, "hse06": 4.822, "dielectric_dependent_pbe0": 5.736, "dielectric_dependent_pbe0_with_vibrations": 5.472}, "cations": {"La": {"anions_around": 6.188, "median_bond_angstrom": 2.451}, "P": {"anions_around": 4.0, "median_bond_angstrom": 1.546}}, "largest_force_left_ev_angstrom": 0.141, "structure_from_learned_potential": {"lattice_angstrom": [[11.79, 0.0, 0.0], [0.0, 11.79, 0.0], [0.0, 0.0, 11.79]], "sites_fractional": [["La", 0.0906, 0.2823, 0.7202], ["P", 0.0502, 0.5435, 0.2826], ["La", 0.442, 0.047, 0.3609], ["La", 0.9209, 0.3624, 0.4813], ["O", 0.1961, 0.321, 0.8864], ["La", 0.0877, 0.3677, 0.0456], ["La", 0.2297, 0.4957, 0.4985], ["La", 0.2983, 0.1602, 0.9175], ["O", 0.6724, 0.8467, 0.4365], ["La", 0.7795, 0.4393, 0.1733], ["O", 0.4389, 0.841, 0.3746], ["O", 0.9958, 0.5367, 0.1625], ["La", 0.5334, 0.2053, 0.1131], ["P", 0.7962, 0.8987, 0.4493], ["O", 0.2698, 0.3795, 0.6478], ["O", 0.5483, 0.3142, 0.5553], ["O", 0.1716, 0.0158, 0.9842], ["La", 0.6297, 0.3418, 0.7231], ["O", 0.6991, 0.4062, 0.9328], ["O", 0.5889, 0.5993, 0.3068], ["La", 0.4986, 0.8719, 0.5756], ["O", 0.5795, 0.0192, 0.2242], ["La", 0.7519, 0.6401, 0.4039], ["O", 0.1691, 0.8218, 0.1438], ["O", 0.5905, 0.8716, 0.7499], ["P", 0.4943, 0.5945, 0.6161], ["P", 0.6545, 0.5305, 0.9418], ["O", 0.1718, 0.585, 0.7925], ["La", 0.0085, 0.7675, 0.51], ["La", 0.7651, 0.0127, 0.1833], ["O", 0.4358, 0.5418, 0.5128], ["La", 0.0114, 0.9425, 0.871], ["O", 0.4674, 0.2308, 0.2993], ["La", 0.6346, 0.9949, 0.8948], ["O", 0.7986, 0.0211, 0.3981], ["O", 0.2238, 0.1343, 0.7194], ["La", 0.8367, 0.2434, 0.9236], ["La", 0.3896, 0.2083, 0.617], ["O", 0.8112, 0.9152, 0.584], ["La", 0.1477, 0.6731, 0.0185], ["O", 0.7654, 0.4362, 0.3731], ["O", 0.0818, 0.4215, 0.325], ["O", 0.8171, 0.8869, 0.8563], ["O", 0.7152, 0.132, 0.0395], ["O", 0.0439, 0.4465, 0.5987], ["O", 0.4182, 0.6897, 0.6635], ["O", 0.9538, 0.1236, 0.8036], ["O", 0.1298, 0.2077, 0.1425], ["O", 0.5247, 0.5283, 0.9493], ["O", 0.4416, 0.2769, 0.8024], ["La", 0.9818, 0.5584, 0.7661], ["La", 0.156, 0.033, 0.5473], ["O", 0.8092, 0.3137, 0.6312], ["O", 0.2985, 0.9981, 0.2213], ["La", 0.5721, 0.7855, 0.2333], ["O", 0.1844, 0.6828, 0.5204], ["O", 0.2481, 0.7971, 0.9069], ["O", 0.7068, 0.5983, 0.843], ["O", 0.9649, 0.5929, 0.3697], ["O", 0.4551, 0.0497, 0.9757], ["O", 0.7031, 0.5851, 0.0514], ["O", 0.7754, 0.7425, 0.2343], ["O", 0.9775, 0.701, 0.9155], ["La", 0.238, 0.7681, 0.7136], ["O", 0.3614, 0.291, 0.0879], ["O", 0.8759, 0.6583, 0.6095], ["O", 0.3047, 0.9125, 0.5941], ["O", 0.8961, 0.3091, 0.097], ["O", 0.5073, 0.5069, 0.7108], ["O", 0.0644, 0.8715, 0.6774], ["O", 0.9298, 0.942, 0.0777], ["O", 0.6103, 0.6463, 0.5817], ["O", 0.0005, 0.1833, 0.5551], ["La", 0.1012, 0.0103, 0.1729], ["La", 0.2706, 0.2696, 0.2689], ["O", 0.6693, 0.8745, 0.0596], ["O", 0.272, 0.1622, 0.4455], ["O", 0.2549, 0.5107, 0.0311], ["La", 0.2572, 0.79, 0.3245], ["O", 0.1578, 0.6136, 0.2763], ["La", 0.8316, 0.1141, 0.641], ["La", 0.4203, 0.5173, 0.1405], ["La", 0.8271, 0.7621, 0.043], ["La", 0.3325, 0.4558, 0.8294], ["O", 0.598, 0.383, 0.1756], ["O", 0.3998, 0.722, 0.1505], ["O", 0.349, 0.4449, 0.3161], ["O", 0.5058, 0.0602, 0.548], ["La", 0.3417, 0.8953, 0.0485], ["O", 0.9736, 0.3888, 0.8673], ["O", 0.1061, 0.905, 0.3941], ["La", 0.7462, 0.7616, 0.7238], ["La", 0.5445, 0.4036, 0.3822], ["O", 0.703, 0.1592, 0.7873]]}, "structure_after_r2scan": {"lattice_angstrom": [[12.302, 0.06, 0.625], [0.06, 12.007, 0.111], [0.625, 0.111, 11.401]], "sites_fractional": [["La", 0.0871, 0.2677, 0.7237], ["P", 0.054, 0.5324, 0.2784], ["La", 0.438, 0.042, 0.3395], ["La", 0.9175, 0.3385, 0.4943], ["O", 0.1853, 0.3085, 0.8915], ["La", 0.0601, 0.3441, 0.0563], ["La", 0.2116, 0.4957, 0.5093], ["La", 0.3073, 0.1788, 0.9622], ["O", 0.6812, 0.8348, 0.4813], ["La", 0.779, 0.4468, 0.1861], ["O", 0.4723, 0.8375, 0.352], ["O", 0.9971, 0.5203, 0.1628], ["La", 0.5421, 0.2307, 0.1178], ["P", 0.7902, 0.8904, 0.4343], ["O", 0.259, 0.3502, 0.6334], ["O", 0.5353, 0.3036, 0.5543], ["O", 0.1996, 0.0189, 0.9924], ["La", 0.6108, 0.3208, 0.7157], ["O", 0.7143, 0.4527, 0.9472], ["O", 0.6343, 0.5989, 0.3124], ["La", 0.4861, 0.86, 0.5656], ["O", 0.5987, 0.08, 0.2245], ["La", 0.7587, 0.6132, 0.4424], ["O", 0.1741, 0.8173, 0.1411], ["O", 0.5744, 0.8833, 0.7461], ["P", 0.4847, 0.5915, 0.6431], ["P", 0.6828, 0.5762, 0.9706], ["O", 0.1696, 0.5643, 0.7264], ["La", 0.0049, 0.7651, 0.4919], ["La", 0.7697, 0.0422, 0.1587], ["O", 0.4242, 0.5419, 0.5449], ["La", 0.0805, 0.9746, 0.8593], ["O", 0.4468, 0.2437, 0.3064], ["La", 0.6192, 0.0028, 0.8944], ["O", 0.7841, 0.9999, 0.3685], ["O", 0.1968, 0.0987, 0.7238], ["La", 0.8204, 0.2719, 0.9014], ["La", 0.3763, 0.1893, 0.6165], ["O", 0.8499, 0.9078, 0.5472], ["La", 0.1273, 0.676, 0.0268], ["O", 0.7791, 0.4277, 0.3922], ["O", 0.0854, 0.4127, 0.3212], ["O", 0.7997, 0.9095, 0.8186], ["O", 0.7039, 0.1487, 0.0123], ["O", 0.037, 0.4273, 0.5959], ["O", 0.4134, 0.6878, 0.6975], ["O", 0.9525, 0.1339, 0.8213], ["O", 0.1463, 0.1998, 0.1519], ["O", 0.5616, 0.5924, 0.0115], ["O", 0.4274, 0.266, 0.7995], ["La", 0.9694, 0.55, 0.7581], ["La", 0.1513, 0.0205, 0.5332], ["O", 0.8139, 0.3129, 0.6701], ["O", 0.3006, 0.9706, 0.224], ["La", 0.5766, 0.7476, 0.2044], ["O", 0.1743, 0.6826, 0.498], ["O", 0.2142, 0.8089, 0.8868], ["O", 0.7248, 0.649, 0.8624], ["O", 0.9728, 0.5847, 0.3741], ["O", 0.4474, 0.0458, 0.9913], ["O", 0.7482, 0.6205, 0.0711], ["O", 0.853, 0.7984, 0.3605], ["O", 0.9859, 0.6817, 0.9044], ["La", 0.2211, 0.7534, 0.6897], ["O", 0.3649, 0.3179, 0.0926], ["O", 0.8661, 0.6543, 0.6099], ["O", 0.2963, 0.8787, 0.5348], ["O", 0.8787, 0.2954, 0.0982], ["O", 0.501, 0.5024, 0.7387], ["O", 0.069, 0.8765, 0.6685], ["O", 0.9543, 0.9401, 0.0541], ["O", 0.5977, 0.638, 0.5938], ["O", 0.9962, 0.1652, 0.5569], ["La", 0.104, 0.9935, 0.1857], ["La", 0.2623, 0.2781, 0.2853], ["O", 0.6905, 0.8836, 0.0807], ["O", 0.2711, 0.1499, 0.4426], ["O", 0.2545, 0.5321, 0.9949], ["La", 0.2758, 0.7918, 0.3285], ["O", 0.1569, 0.6021, 0.2486], ["La", 0.8492, 0.0791, 0.6735], ["La", 0.3829, 0.5238, 0.1232], ["La", 0.8465, 0.8, 0.9806], ["La", 0.3052, 0.4462, 0.8061], ["O", 0.6096, 0.3852, 0.194], ["O", 0.3966, 0.7194, 0.155], ["O", 0.3413, 0.4574, 0.325], ["O", 0.4769, 0.0417, 0.5342], ["La", 0.3343, 0.8819, 0.0264], ["O", 0.9755, 0.3877, 0.8698], ["O", 0.1003, 0.9051, 0.3801], ["La", 0.7256, 0.7786, 0.7012], ["La", 0.5193, 0.4089, 0.3853], ["O", 0.6865, 0.1455, 0.77]]}, "run_times": ["r²SCAN and HSE06 on the channel's crystal in our DFT code (8 atoms): 40 s on 16 vCPUs (AMD EPYC).", "melt, quench and vibrations of the glass with PET-MAD, 6 runs (94 atoms): 1,157 to 1,229 s each on 4 vCPUs (Intel Xeon).", "r²SCAN relaxation of the glass in our DFT code, 6 runs (94 atoms): 262 to 1,426 s each on 16 vCPUs (AMD EPYC, Intel Xeon).", "levels of the glass in our DFT code, once with HSE06 and twice with dielectric-dependent PBE0, 6 runs (94 atoms): 282 to 697 s each on 16 vCPUs (AMD EPYC, Intel Xeon).", "melt and quench of the insulator on the channel with PET-MAD, 10 runs (208 atoms): 437 to 889 s each on 16 vCPUs (AMD EPYC, Intel Xeon).", "r²SCAN relaxation of the stack in our DFT code, 10 runs (208 atoms): 221 to 964 s each on 16 vCPUs (AMD EPYC, Intel Xeon)."]}